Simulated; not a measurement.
{"formula": "K2ZnF4", "space_group": "I4/mmm", "property": "lattice thermal conductivity", "of": {"temperature_K": 300}, "method": {"name": "the phonons' Boltzmann equation with three-phonon, four-phonon and isotope scattering, and wave-like tunnelling between branches, on forces from r²SCAN", "program": "The DFT code, phono3py 4.13 and FourPhonon 1.3, with our own scripts for the force constants", "known_error": "In our test of r²SCAN near 300 K on 7 crystals with such strongly damped phonons, it was typically a factor of 1.4 from the measured value, and mostly too low."}, "notes": ["The conductivity is a mean over directions, for the perfect lattice as it is at 0 K, whether or not that survives to this temperature.", "The force constants were fitted to the forces in 98 randomly displaced supercells, with Born charges found by perturbation theory with r²SCAN.", "The strongest bonds set the cubic forces' share, which says little of a loosely held atom.", "The carriers' medians are weighted by the heat that each mode carries, and that of the free path needn't be the product of the other two. These medians follow whichever modes still carry the heat, so more scattering can raise them.", "Branches are counted from the lowest at each wavevector.", "The phonons' mesh has 1,690 wavevectors, and a listed mode's share of the heat is that of all its equivalent wavevectors together. The modes nearest Γ also stand for the longer waves that the mesh misses, so their shares, and those of the lowest frequencies, depend on the mesh. The four-phonon rates are sampled at random, so the lifetime and share of a mode that is scattered mostly that way can be far off.", "Tunnelling between branches is in the conductivity, and is left out of the shares of the heat and of the medians.", "An element's sites are numbered in the order in which the structure lists them.", "Wavevectors q are in the reciprocal axes of the conventional cell.", "The remaining notes are on the crystal's structure and ground state.", "The gap of a halide in r²SCAN is typically 25 to 35% too narrow, by our tests."], "caution": "Some of these results are doubtful; see the notes after them.", "values": {"conductivity_W_per_m_K": 2.1, "conductivity_by_axis_W_per_m_K": {"a": 2.3, "b": 2.3, "c": 1.7}, "isotopically_pure_conductivity_W_per_m_K": 2.1, "conductivity_in_100_nm_grains_W_per_m_K": 1.8, "conductivity_by_axis_within_one_100_nm_grain_W_per_m_K": {"a": 2.0, "b": 2.0, "c": 1.3}, "frequency_below_which_heat_is_carried_in_100_nm_grains_cm-1": {"50%": 72, "90%": 268}, "percent_of_heat_by_the_lowest_three_branches_in_100_nm_grains": 66, "lattice_thermal_diffusivity_mm2_per_s": 0.85, "isochoric_heat_capacity_MJ_per_m3_K": 2.47, "heat_carriers": {"median_free_path_nm": 8.6, "median_speed_km_per_s": 2.5, "median_lifetime_ps": 2.6, "percent_of_heat_capacity_that_carries_half_the_heat": 1.3}, "frequency_below_which_heat_is_carried_cm-1": {"50%": 62, "90%": 240}, "percent_of_heat_by_frequency_cm-1": {"0 to 50": 42, "50 to 100": 29, "100 to 150": 8, "150 to 200": 6, "200 to 250": 6, "250 to 300": 2, "300 to 350": 2, "350 to 400": 3, "over 400": 2}, "percent_of_heat_by_branch": {"1": 23, "2": 24, "3": 25, "4": 1, "5": 2, "6": 1, "7 to 21": 24}, "modes_that_carry_the_most_heat": [{"branch": 3, "at": "q = (1/13, 0, 1/5)", "equivalent_wavevectors": 8, "frequency_cm-1": 40, "speed_km_per_s": 4.8, "lifetime_ps": 12, "percent_of_heat": 4.4}, {"branch": 3, "at": "q = (1/13, 0, 0)", "equivalent_wavevectors": 4, "frequency_cm-1": 33, "speed_km_per_s": 5.1, "lifetime_ps": 13, "percent_of_heat": 3.5}, {"branch": 1, "at": "q = (1/13, 0, 0)", "equivalent_wavevectors": 4, "frequency_cm-1": 14, "speed_km_per_s": 2.3, "lifetime_ps": 53, "percent_of_heat": 3.1}, {"branch": 1, "at": "q = (0, 0, 1/5)", "equivalent_wavevectors": 2, "frequency_cm-1": 12, "speed_km_per_s": 2.2, "lifetime_ps": 130, "percent_of_heat": 2.5}, {"branch": 2, "at": "q = (0, 0, 1/5)", "equivalent_wavevectors": 2, "frequency_cm-1": 12, "speed_km_per_s": 2.2, "lifetime_ps": 130, "percent_of_heat": 2.5}, {"branch": 3, "at": "q = (0, 0, 1/5)", "equivalent_wavevectors": 2, "frequency_cm-1": 27, "speed_km_per_s": 5.2, "lifetime_ps": 14, "percent_of_heat": 1.5}, {"branch": 2, "at": "q = (1/13, 0, 1/5)", "equivalent_wavevectors": 8, "frequency_cm-1": 24, "speed_km_per_s": 3.0, "lifetime_ps": 9.8, "percent_of_heat": 1.4}, {"branch": 3, "at": "q = (1/13, 0, 2/5)", "equivalent_wavevectors": 8, "frequency_cm-1": 58, "speed_km_per_s": 4.4, "lifetime_ps": 5.7, "percent_of_heat": 1.4}], "heat_capacity_weighted_anharmonic_linewidth_percent_of_frequency": 7.2, "that_linewidth_without_four_phonon_scattering_percent": 4.5, "cubic_forces_at_classical_thermal_displacements_percent_of_harmonic": 27, "four_phonon_percent_of_heat_carrying_phonons_scattering": 20, "tunnelling_percent_of_conductivity": 16}, "structure": {"cell": {"a": 4.047, "c": 13.049}, "sites": [["K", "4e", 0, 0, 0.3549], ["Zn", "2a", 0, 0, 0], ["F", "4c", 0, 0.5, 0], ["F", "4e", 0, 0, 0.1548]], "relaxed_in": "r²SCAN", "starting_structure": "a measured one from the Crystallography Open Database"}, "ground_state": {"method": "r²SCAN", "program": "dft", "energy_above_hull_meV_per_atom": 0, "magnetic_order": "none"}, "notes_on_the_results": {"notes": ["The conductivity would be 28% higher without four-phonon scattering, and unchanged in the relaxation-time approximation.", "Our own correction for the longest sound waves, which phono3py's mesh samples poorly, gives 9% of the conductivity.", "The grains' walls are taken to scatter every phonon. The conductivity in grains includes 0.34 W/(m K) of tunnelling, which was calculated again with the walls' scattering added to the modes' widths. The values by axis within one grain include tunnelling.", "Tunnelling isn't calculated again for the mean values without four-phonon scattering and with one isotope of each element, but is held at 0.34 W/(m K).", "By the fitted force constants, the lowest optical mode at Γ is 108 cm⁻¹, moving the atoms mostly perpendicular to c, with 99% of its kinetic energy on K; and the lowest mode of the waves that double the cell, at the zone-boundary point q = (0, 0, 1), is 41 cm⁻¹, moving the atoms mostly perpendicular to c, with 35% of its kinetic energy on F (20% on F1 and 15% on F2), 34% on Zn and 30% on K. A mode can be low because its atoms are heavy, so these shares needn't show which atom is held most loosely.", "At 300 K its phonons are strongly damped. Heat then also shifts their frequencies, which is left out, and can change the value by a third or more.", "A separate calculation of its harmonic spectrum, by frozen waves, found no imaginary mode at its own wavevectors."]}, "run_times": {"this_property": ["Drawing of randomly displaced supercells: 1 s on 4 vCPUs (AMD EPYC).", "r²SCAN single point, 102 runs: from 7 s (21 atoms, 12 k-points) to 21 s (35 atoms, 12 k-points) on 4 vCPUs (AMD EPYC), summing to 21 min.", "r²SCAN DFPT permittivity and Born charges with their ground state (7 atoms, 100 k-points, further k-points of its own for the field's response): 12 s on 4 vCPUs (AMD EPYC).", "phono3py and FourPhonon, phonon Boltzmann transport with three-phonon scattering and randomly sampled four-phonon processes, after a fit of force constants to given forces (7 atoms, 1,690 three-phonon q-points): 3.8 min on 16 vCPUs (Intel Xeon).", "Together these used 2.4 vCPU-hours."]}}